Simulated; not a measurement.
{"formula": "CdAl4As4S", "space_group": "R3m", "property": "Raman spectrum", "method": {"name": "harmonic modes at Γ, from force constants, Born charges and Raman tensors by perturbation theory in r²SCAN, with Placzek's formula for a powder's areas at 532 nm and 300 K, off resonance", "program": "The DFT code, with our own scripts for the modes, their symmetries and their areas", "known_error": "In our tests on 40 insulators, half of 110 measured Raman lines were met within 1.4%, and nine in ten within 7%; the line of largest area was the one that is measured strongest in 8 of 10 crystals (whose spectra we took from memory), and no efficiency was set against a measured one."}, "notes": ["Strongest means of largest area. Widths aren't calculated, and a narrow line may stand taller.", "Only a few kinds of bond are examined in naming a mode's motion, so it may also stretch others.", "The remaining notes are on the crystal's structure and ground state.", "The gap in r²SCAN is typically 20 to 30% too narrow, by our tests."], "caution": "Some of these results are doubtful; see the notes after them.", "values": {"lines_allowed_by_symmetry": 18, "strongest_line_cm-1": 357, "strongest_line_percent_of_area": 30, "strongest_line_efficiency_1e-9_per_cm_per_sr": 260, "total_efficiency_1e-9_per_cm_per_sr": 860, "lines": [{"frequency_cm-1": 42, "symmetry": "E", "area_percent_of_strongest": null, "kinetic_energy_and_motion": "Cd 49%, As 31%"}, {"frequency_cm-1": 52, "symmetry": "E", "area_percent_of_strongest": 6, "kinetic_energy_and_motion": "As 67%, Al 23%"}, {"frequency_cm-1": 67, "symmetry": "E", "area_percent_of_strongest": 27, "kinetic_energy_and_motion": "As 70%, Al 24%"}, {"frequency_cm-1": 77, "symmetry": "E", "area_percent_of_strongest": 2, "kinetic_energy_and_motion": "As 74%, Al 25%"}, {"frequency_cm-1": 106, "symmetry": "A1", "area_percent_of_strongest": 11, "kinetic_energy_and_motion": "As 52%, Cd 37%"}, {"frequency_cm-1": 124, "symmetry": "A1", "area_percent_of_strongest": 9, "kinetic_energy_and_motion": "As 65%, Al 22%"}, {"frequency_cm-1": 188, "symmetry": "A1", "area_percent_of_strongest": 14, "kinetic_energy_and_motion": "As 73%"}, {"frequency_cm-1": 218, "symmetry": "A1", "area_percent_of_strongest": 52, "kinetic_energy_and_motion": "As 78%"}, {"frequency_cm-1": 224, "symmetry": "E", "area_percent_of_strongest": 27, "kinetic_energy_and_motion": "S 84%, Cd 15%"}, {"frequency_cm-1": 251, "symmetry": "A1", "area_percent_of_strongest": 15, "kinetic_energy_and_motion": "S 42%, As 26%, Al 24%"}, {"frequency_cm-1": 347, "symmetry": "E", "area_percent_of_strongest": "<1", "kinetic_energy_and_motion": "Al 75%, As 25%"}, {"frequency_cm-1": 349, "symmetry": "E", "area_percent_of_strongest": 3, "kinetic_energy_and_motion": "Al 74%, As 26%"}, {"frequency_cm-1": 353, "symmetry": "E", "area_percent_of_strongest": 2, "kinetic_energy_and_motion": "Al 74%, As 26%"}, {"frequency_cm-1": 357, "symmetry": "E", "area_percent_of_strongest": 100, "kinetic_energy_and_motion": "Al 74%, As 26%"}, {"frequency_cm-1": 359, "symmetry": "A1", "area_percent_of_strongest": 40, "kinetic_energy_and_motion": "Al 81%, As 19%"}, {"frequency_cm-1": 370, "symmetry": "A1", "area_percent_of_strongest": 8, "kinetic_energy_and_motion": "Al 87%"}, {"frequency_cm-1": 378, "symmetry": "A1", "area_percent_of_strongest": 9, "kinetic_energy_and_motion": "Al 82%, As 18%"}, {"frequency_cm-1": 457, "symmetry": "A1", "area_percent_of_strongest": 11, "kinetic_energy_and_motion": "Al 61%, S 37%; stretches Al–S"}], "optical_modes_by_where_symmetry_allows_them": {"Raman and infrared": "9A1 + 9E"}, "mean_electronic_permittivity": 7.67}, "structure": {"cell": {"a": 4.029, "c": 49.662}, "sites": [["Cd", "3a", 0, 0, 0], ["Al", "3a", 0, 0, 0.1995], ["Al", "3a", 0, 0, 0.4012], ["Al", "3a", 0, 0, 0.5988], ["Al", "3a", 0, 0, 0.8002], ["As", "3a", 0, 0, 0.1498], ["As", "3a", 0, 0, 0.549], ["As", "3a", 0, 0, 0.7505], ["As", "3a", 0, 0, 0.948], ["S", "3a", 0, 0, 0.3555]], "relaxed_in": "r²SCAN", "starting_structure": "a calculated one, made by putting other elements into a structure from the Materials Project or the Crystallography Open Database and relaxing it with the learned potential PET-OMat"}, "ground_state": {"method": "r²SCAN", "program": "dft", "energy_above_hull_meV_per_atom": 0, "magnetic_order": "none"}, "notes_on_the_results": {"notes": ["Its lines under 50 cm⁻¹ aren't counted among the strongest, in the shares or in the efficiencies. They lie close to the laser's own line, and their areas go nearly as the inverse square of an unsure frequency. As calculated, and in percent of the strongest line above 50 cm⁻¹, the area is 35 at 42 cm⁻¹.", "A spectrum might not resolve the strongest and the line at 358.7 cm⁻¹. As one line, they would have an efficiency of 359 × 10⁻⁹ per cm and steradian, but only vibrations that symmetry makes equal count as one line here.", "For the three strongest lines above 50 cm⁻¹, the sites with at least 15% of the kinetic energy are: Al3 (22%), Al4 (18%), Al1 (17%) and Al2 (17%) in the E line at 357 cm⁻¹; As4 (59%) and As2 (15%) in the A1 line at 218 cm⁻¹; Al3 (51%) and Al4 (25%) in the A1 line at 359 cm⁻¹. An element's sites are numbered in the structure's order.", "With a least direct gap of only 2.05 eV in r²SCAN, the Raman strengths are rough, and in our test a gap of 1.2 eV gave ZnO the wrong strongest line. They grow fast as a gap narrows, so any error in the gap shows in them, and a laser of 2.33 eV that is near the real gap, or above it, gives other strengths, by resonance.", "Polar modes are given at their transverse frequencies, with only the Raman area that is scattered within about 15 cm⁻¹ of those. Their longitudinal and oblique waves scatter at other frequencies, up to 474 cm⁻¹, and are left out of the lines, the total and the shares.", "A separate calculation of its harmonic spectrum, by frozen waves, found no imaginary mode at its own wavevectors."]}, "run_times": {"this_property": ["r²SCAN DFPT Γ-point phonons, permittivity and Born charges with their ground state (10 atoms, 100 k-points, further k-points of its own for the field's response): 4.0 min on 4 vCPUs (Intel Xeon 6975P-C).", "r²SCAN DFPT Raman tensors and χ⁽²⁾ with their ground state (10 atoms, 49 k-points, 1,323-point k-mesh for the density and further k-points of its own for the field's response): 12 min on 16 vCPUs (Intel Xeon).", "Together these used 3.5 vCPU-hours."]}}